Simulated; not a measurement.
{"formula": "NaLiHfF6", "space_group": "P-31c", "property": "spin–orbit splittings at the band edges", "method": {"name": "r²SCAN with spin–orbit coupling", "program": "dft", "known_error": "In our tests on 11 semiconductors with no atom heavier than tellurium, r²SCAN's split-off energies were typically 5% under the measured ones (in Carrier and Wei, arXiv:cond-mat/0403409), while its gaps are usually too narrow, and its spin splittings have had only one test against measurement (Sakano et al., arXiv:1205.3005)."}, "notes": ["The bands, and so the gap, were made self-consistent with spin–orbit coupling, with no atom moved.", "The crystal has an inversion, which with time reversal keeps every level twofold, so no band's spins are split.", "Coordinates of k are in the reciprocal axes of the conventional cell.", "The remaining notes are on the crystal's structure and ground state.", "The gap of a halide in r²SCAN is typically 25 to 35% too narrow, by our tests."], "values": {"r²SCAN_gap_without_the_coupling_eV": 8.45, "r²SCAN_gap_with_the_coupling_eV": 8.42, "valence_top_at": "near k = (0.25, 0, 0)", "conduction_bottom_at": "Γ", "valence_spin_splitting_meV": 0, "valence_spin_splitting_coefficient_α_eV_Å": 0, "conduction_spin_splitting_meV": 0, "conduction_spin_splitting_coefficient_α_eV_Å": 0}, "structure": {"cell": {"a": 5.277, "c": 9.736}, "sites": [["Na", "2b", 0, 0, 0], ["Li", "2c", "1/3", "2/3", 0.25], ["Hf", "2d", "2/3", "1/3", 0.25], ["F", "12i", 0.0035, 0.3597, 0.6383]], "relaxed_in": "r²SCAN", "starting_structure": "a calculated one from the Alexandria database"}, "ground_state": {"method": "r²SCAN", "program": "dft", "energy_above_hull_meV_per_atom": 35, "magnetic_order": "none"}, "notes_on_the_results": {"notes": ["Without the coupling, neither edge is a threefold level that lies clear of the other bands, so no split-off energy is given."]}, "run_times": {"this_property": ["r²SCAN+SOC single point with band energies (18 atoms, 48 k-points, with a search for the band edges over many further k-points): 12 s on 16 vCPUs (AMD EPYC)."]}}